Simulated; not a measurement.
{"material": "a (001) superlattice of rutile TiO₂ and ZrO₂, with 5 and 1 planes of cations in turn, stress-free", "wanted": "its permittivity, soft modes and gap, as a capacitor's dielectric", "series": ["a (001) superlattice of rutile TiO₂ and another oxide, with 5 and 1 planes of cations in turn, stress-free: that oxide changes", "a (001) superlattice of rutile TiO₂ and ZrO₂, stress-free: the number of planes of each changes", "a (hkl) superlattice of rutile TiO₂ and ZrO₂, with 5 and 1 planes of cations in turn, stress-free: the layers' plane changes"], "method": "Plane-wave PAW DFT in VASP 6.6.1 (a patched build, r10 and r13), at 0 K and without spin, in a neutral periodic cell, Ti₁₀Zr₂O₂₄. It has a cutoff of 600 eV, mostly the GW potentials, a correction for Pulay stress, and 8 k-points, moved a quarter of a step off Γ. The learned potential PET-MAD searched for distortions from 34 shaken starts, and PBEsol relaxed its lowest 2 minima and went on from the lowest. Each functional relaxed the atoms and the lattice itself, and went on downhill wherever a vibration at Γ was unstable, alone or with a strain, whose stiffness was taken from the learned potential. So only distortions with this cell's period were tried. Force constants are by central differences: along all 105 directions in PBEsol, and along the soft and polar ones (19 in r²SCAN+rVV10 and 22 in the LDA) in the others, with PBEsol's between the rest. Optical permittivities and Born charges are by perturbation theory, which VASP doesn't have for meta-GGAs. So each permittivity that is labelled r²SCAN+rVV10 has that functional's structure and forces, but PBEsol's optical part and Born charges on that structure. For fields of 1 MV/cm, the atoms are relaxed at fixed strain under the field's forces on their zero-field Born charges, with the symmetry that the field leaves. Gaps are on a finer mesh through Γ. A hybrid's is for the r²SCAN+rVV10 structure, as PBEsol's gap there plus the hybrid's change from it on a coarse mesh. The dielectric-dependent hybrid is PBE0 with its share of exact exchange set to 1 over PBEsol's mean optical permittivity there. In PBEsol and the LDA the force constants and the relaxations in a field have a real-space grid twice as fine as the structure's, since the force on Zr is sensitive to it.", "definitions": "Permittivities are relative and at fixed strain, for one domain with classical ions at 0 K, and have no part from moving walls, hopping defects or carriers. a, b and c are the conventional axes of the ideal rutile structure, as this cell deforms them. Where it shears them, values along a, b and c are along the three perpendicular directions that lie nearest to them. A mean is a third of the trace. A numerical range is for every force constant being 0.1 eV/Å² stiffer or softer, and a permittivity is given as over a value where a direction that carries a dipole is too flat to resolve. The permittivity between two fields is the change in electric displacement over the change in field, each applied to the relaxed cell. An axis's soft mode is the lowest transverse vibration that gives at least a tenth of the ions' permittivity along it, or else the one that gives most. Where several give about a tenth, a slight change in the forces can change which that is. A negative frequency is an imaginary one. A polar distortion is one that allows a polarisation which the ions on their ideal sites wouldn't, and may be only a dopant's off-centring. Shifts are from the nearest ideal sites, less the anions' mean shift. Their polarisation has no part from the electrons, and includes that of the atoms that move around a dopant or vacancy, which isn't ferroelectricity. Space groups hold within 0.012 Å, and coordinations are Hoppe's effective ones. A cell's framework is the bonds of the cations on Ti's sites, up to 1.3 times each one's mean length. The cell counts as its phase while it keeps most of the ideal framework's bonds, gains few others, and keeps roughly its shape, so it may be tilted, distorted, or rebuilt around a dopant.", "known_errors": ["Against measurements, where the first method is judged by marks that were set beforehand. In these checks alone, a cell with any polar distortion counts as having a 1/ε of 0, since none of the measured crystals is ferroelectric.", "1/ε of rutile, anatase, SnO₂ and GeO₂ at room temperature, in r²SCAN+rVV10, PBEsol and the LDA: 7 values are off by a mean 27%, 31% and 21%, or with signs −23%, −31% and −19% (mark 20%). That misses.", "1/ε of rutile, titanates and BaZrO₃ under 50 K, in r²SCAN+rVV10, PBEsol and the LDA: 6 values are off by a mean 32%, 49% and 31%, or with signs −27%, −49% and −2.7% (mark 20%). That misses.", "1/ε between undoped oxides or their axes, in r²SCAN+rVV10, PBEsol and the LDA: 20 changes are off by 23%, 24% and 26% of their mean size (mark 50%); the sign is right in 20, 20 and 20 of 20 (mark 80%). That passes. Scored again afterwards, with each polar cell's own permittivity: 20 changes are off by 24%, 26% and 26% of their mean size; the sign is right in 20, 19 and 20 of 20.", "SrTiO₃'s permittivity between ±1 MV/cm at room temperature, from a fit that is probably extrapolated, and which of two directions in rutile a field lowers more, in r²SCAN+rVV10, PBEsol and the LDA: 1 value is off by 39%, 54% and 17%, or with signs 39%, 54% and 17% (mark 30%); the sign is right in 1, 1 and 1 of 1 (mark 100%). That misses.", "Undoped oxides' soft modes at room temperature, in r²SCAN+rVV10, PBEsol and the LDA: 11 values are off by a mean 17%, 27% and 15%, or with signs −14%, −27% and −9% (mark 15%). That misses.", "Undoped oxides' lattice constants at room temperature, in r²SCAN+rVV10, PBEsol and the LDA: 12 values are off by a mean 0.2%, 0.3% and 1.2%, or with signs −0.2%, −0.3% and −1.2% (mark 0.5%). That passes.", "Undoped oxides' optical permittivity, which for the first method is PBEsol's on its structure, in r²SCAN+rVV10, PBEsol and the LDA: 7 values are off by a mean 15%, 16% and 15%, or with signs 15%, 16% and 15% (mark 10%). That misses.", "Undoped oxides' gaps, mostly optical ones, in HSE06, the dielectric-dependent hybrid, r²SCAN+rVV10, PBEsol and the LDA: 18 values are off by a mean 8%, 6%, 29%, 42% and 40%, or with signs −2.6%, 3.0%, −29%, −42% and −40% (mark 10%); 11 changes are off by 38%, 20%, 38%, 48% and 43% of their mean size (mark 50%); the sign is right in 10, 11, 10, 9 and 10 of 11 (mark 80%). That passes.", "No superlattice has a check against measurements.", "Undoped rutile TiO₂ is much too soft here. Its permittivity in r²SCAN+rVV10 is about 270 along a and 440 along c, against a measured 90 and 167 at room temperature, and 115 and 251 at 4 K (Samara and Peercy). So it probably turns polar too readily with strain or dopants. In PBEsol even the stress-free crystal distorts, by its vibration at (½, ½, ¼), which the real one doesn't.", "A ferroelectric cell's permittivity is that of one frozen domain. So a dopant or strain that makes it more polar can lower it here, and yet raise it at room temperature, by bringing the Curie point nearer. No such permittivity has a check against measurements.", "A finer k-mesh moved a soft mode's force constant by up to 0.1 eV/Å² in rutile, anatase and SrTiO₃, which is about 3% of a permittivity of 100, and 30% of one of 1,000. Equivalent axes can differ by as much. Four cases were repeated whole on finer meshes, which moved their gaps by under 1%.", "In the first 63 repeats in Quantum ESPRESSO, with other potentials, PBEsol's 1/ε differed by a median 3%. Soft crystals differed more: KTaO₃'s permittivity was about 330 here and 2,500 there, and BaO's 109 and 75.", "The learned potential slightly favours polar forms. Of the first 135 cells that were searched again from another seed, two ended lower, by 1 and 4 meV per formula unit. "], "doubts": ["Some of these results are doubtful; see the notes after them."], "principal_static_permittivities": {"r²SCAN+rVV10": [65.9, 144, 590], "LDA": [93.3, 133, 373]}, "optical_permittivity_along_a_b_c": {"LDA": [6.84, 6.84, 8.01]}, "soft_mode_along_a_b_c_per_cm": {"r²SCAN+rVV10": [143, 143, 44], "LDA": [150, 150, 56]}, "its_share_of_the_ions'_permittivity": {"r²SCAN+rVV10": [0.62, 0.62, 0.81], "LDA": [0.39, 0.39, 0.57]}, "gap_eV": {"r²SCAN+rVV10": 2.4, "LDA": 1.98, "HSE06": 3.59, "dielectric-dependent hybrid": 3.3}, "dielectric-dependent_hybrid's_share_of_exact_exchange": 0.14, "space_group": {"r²SCAN+rVV10": "Cmcm", "PBEsol": "Cmcm", "LDA": "Cmcm"}, "a_b_c_A": {"r²SCAN+rVV10": [4.635, 4.635, 3.008], "LDA": [4.598, 4.598, 2.975]}, "angles_deg": {"r²SCAN+rVV10": [90.0, 90.0, 90.7], "LDA": [90.0, 90.0, 90.5]}, "volume_per_formula_unit_A3": {"r²SCAN+rVV10": 32.3, "LDA": 31.45}, "what_explains_them_in_r²SCAN+rVV10": {"by_element": {"Ti": {"shortest_bond_A": 1.89, "coordination": 5.8, "largest_shift_A": 0.15}, "Zr": {"shortest_bond_A": 2.073, "coordination": 6.0, "largest_shift_A": 0.0}, "O": {"largest_shift_A": 0.12}}, "framework's_bonds": {"ideal": 72, "lost": 0, "new": 0}, "valence_edge": {"elements'_shares": {"O": 0.98}}, "conduction_edge": {"elements'_shares": {"Ti": 0.94}}}, "changes": {"from": "rutile TiO₂, stress-free", "the gap, in eV": {"r²SCAN+rVV10": 0.19, "LDA": 0.14, "HSE06": 0.19, "dielectric-dependent hybrid": 0.3, "methods_agree_on_the_sign": "yes"}}, "r²SCAN+rVV10_structure": {"cell_A": [[4.635, -0.029, 0.0], [-0.029, 4.635, 0.0], [0.0, 0.0, 18.046]], "fractional_positions": {"Ti": "0.0106 0.9894 0.0025; 0.5208 0.4792 0.0861; 0.0170 0.9830 0.1667; 0.5208 0.4792 0.2473; 0.0106 0.9894 0.3309; 0.9894 0.0106 0.5025; 0.4792 0.5208 0.5861; 0.9830 0.0170 0.6667; 0.4792 0.5208 0.7473; 0.9894 0.0106 0.8309", "Zr": "0.5000 0.5000 0.4167; 0.5000 0.5000 0.9167", "O": "0.3012 0.2979 0.0064; 0.7021 0.6988 0.0064; 0.1959 0.8041 0.0846; 0.8073 0.1927 0.0848; 0.3081 0.3013 0.1667; 0.6987 0.6919 0.1667; 0.1959 0.8041 0.2487; 0.8073 0.1927 0.2486; 0.3012 0.2979 0.3269; 0.7021 0.6988 0.3269; 0.1856 0.8144 0.4164; 0.8144 0.1856 0.4169; 0.2979 0.3012 0.5064; 0.6988 0.7021 0.5064; 0.1927 0.8073 0.5848; 0.8041 0.1959 0.5846; 0.3013 0.3081 0.6667; 0.6919 0.6987 0.6667; 0.1927 0.8073 0.7486; 0.8041 0.1959 0.7487; 0.2979 0.3012 0.8269; 0.6988 0.7021 0.8269; 0.1856 0.8144 0.9169; 0.8144 0.1856 0.9164"}}, "notes_on_the_results": {"doubts": ["In r²SCAN+rVV10 and PBEsol a vibration that carries a dipole is so soft that the static permittivity normal to the layers is uncertain by more than 20%."]}, "run_times": ["a search with the learned potential PET-MAD (36 atoms): 231 s on 16 vCPUs (AMD EPYC).", "PBEsol relaxation in VASP, 3 runs (36 atoms): 211 to 647 s each on 32 vCPUs (AMD EPYC).", "PBEsol forces on displaced atoms in VASP, 4 runs (36 atoms): 1,410 to 2,366 s each on 32 vCPUs (AMD EPYC, Intel Xeon).", "r²SCAN+rVV10 relaxation in VASP (36 atoms): 1,355 s on 32 vCPUs (AMD EPYC).", "PBEsol permittivity and Born charges by perturbation theory in VASP, 2 runs (36 atoms): 1,642 to 2,081 s each on 32 vCPUs (AMD EPYC, Intel Xeon).", "r²SCAN+rVV10 forces on displaced atoms in VASP, 2 runs (36 atoms): 832 to 1,552 s each on 32 vCPUs (AMD EPYC).", "LDA relaxation in VASP (36 atoms): 419 s on 32 vCPUs (AMD EPYC).", "LDA forces on displaced atoms in VASP, 3 runs (36 atoms): 380 to 2,890 s each on 32 vCPUs (AMD EPYC, Intel Xeon).", "r²SCAN+rVV10 relaxation under constant forces in VASP, 2 runs (36 atoms): 1,082 to 1,432 s each on 32 vCPUs (AMD EPYC).", "r²SCAN+rVV10 levels on a fine mesh in VASP (36 atoms): 626 s on 32 vCPUs (AMD EPYC).", "PBEsol relaxation under constant forces in VASP (36 atoms): 646 s on 32 vCPUs (Intel Xeon).", "PBEsol levels on a fine mesh in VASP, 2 runs (36 atoms): 379 to 422 s each on 32 vCPUs (AMD EPYC).", "LDA permittivity and Born charges by perturbation theory in VASP (36 atoms): 902 s on 32 vCPUs (AMD EPYC).", "LDA relaxation under constant forces in VASP (36 atoms): 792 s on 32 vCPUs (AMD EPYC).", "LDA levels on a fine mesh in VASP (36 atoms): 452 s on 32 vCPUs (AMD EPYC).", "HSE06 single point in VASP (36 atoms): 1,874 s on 32 vCPUs (AMD EPYC).", "dielectric-dependent hybrid single point in VASP (36 atoms): 1,163 s on 32 vCPUs (AMD EPYC)."]}